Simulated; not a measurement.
{"material": "Hf0.5Zr0.5O2 with Lu on 12.5% of the cation sites and Ta on 12.5% of the cation sites, stress-free", "wanted": "its permittivity, stiffness and piezoelectric constants", "series": ["Hf0.5Zr0.5O2 with 4 X on cation sites and 4 Ta on cation sites, in a cell of 32 formula units, stress-free: the element X changes", "Hf0.5Zr0.5O2 with n Lu on cation sites and n Ta on cation sites, in a cell of 32 formula units, stress-free: the number n changes", "Fluorite oxides with 4 Lu on cation sites and 4 Ta on cation sites, in a cell of 32 formula units, stress-free: the host changes"], "method": "Plane-wave PAW DFT in our DFT code, at 0 K, in a neutral periodic cell of 32 formula units, Hf12Zr12Lu4Ta4O64, with a smooth cutoff centred at 570 eV (510 in HSE06). Structures were searched with the learned potential PET-MAD, and relaxed on the forces of r²SCAN+rVV10. The cations are in one fixed quasi-random arrangement. The search for the tetragonal phase leans against forms in which Hf and Zr lose their eighth bond, so such a form can lie lower. The cell's edges are relaxed and its angles held, but for the monoclinic one. Values in r²SCAN, PBEsol, LDA and HSE06 are each relaxed again in that functional, on its own lattice. Gaps are between the last filled and the first empty level on four k-points that include Γ, after a search for lower electronic states. Optical permittivities and Born charges are by perturbation theory, on k-points that our DFT code refines. The ions' harmonic response, the stiffness and the Berry phases are by finite differences on the k-point (¼, ¼, ¼), and in HSE06 on those four points.", "definitions": "Permittivities are relative and at fixed strain, stiffnesses are at fixed field, and piezoelectric constants are the proper ones. All are those of one domain, with no part from moving walls, hopping defects or a change of phase. Axes 1, 2 and 3 are x, y and z, which lie along or near each cell's a, b and c. In the polar phase a is the long axis, and c points along the polarisation as counted from the fluorite structure. The tetragonal phase has a cell like the fluorite's, and its fourfold axis is that of its largest shift, which is usually a. d33f is along c, with the plane across it clamped. A mean is a third of the trace. The effective polar frequency is that at which one vibration with all the Born charges' strength would give the ions' part of the permittivity. The shifts are means along axis 3, for a field or a strain along it, and linearity is tested only there. Coordinations are Hoppe's effective ones.", "known_errors": ["Mean errors of r²SCAN+rVV10 against measurements at room temperature, with marks that were set beforehand: monoclinic and polar fluorites' static permittivity, 17% on 4 values (mark 25%); bulk yttria-stabilised zirconia's static permittivity, 21% on 4 values (mark 20%) and 44% on 1 change with doping, which misses; doped tetragonal and cubic films' static permittivity, 41% on 6 values (mark 25%), which misses; yttria-stabilised zirconia's optical permittivity, 9% on 1 value (mark 10%).", "For HfO2 and its alloys alone, the sizes were off by these amounts: static permittivity −31 to +145% (8 values).", "For ZrO2 and its alloys alone, the sizes were off by these amounts: static permittivity −11 to +27% (6 values); optical permittivity +9% (1 value).", "Laboratories differ by up to about half on these permittivities. Stiffnesses, piezoelectric constants, strained films and uncompensated vacancies weren't checked against measurements.", "Against denser k-meshes, in one or two doped cells, the semilocal permittivities, stiffnesses and e33 moved by 0.2% at most, and the shears' e by under 2%, but the one k-point splits tetragonal HfO2's two equal principal values by up to 6%.", "In 16 polar cells VASP, along our DFT code's patterns of shifts, differed on average by 2.9% in the ions' part of ε33, 3.7% in e33 and 0.6% in C33.", "In 3 doped hafnias, the standard deviation between two or three quasi-random arrangements was 0 to 2% in the monoclinic phase's mean static permittivity, 1 to 5% in the polar one's, 18 to 39% in the tetragonal one's and 7 to 43% in e33.", "In 5 doped zirconias, the standard deviation between two or three quasi-random arrangements was 0 to 1% in the monoclinic phase's mean static permittivity, 1 to 10% in the polar one's, 2 to 7% in the tetragonal one's and 3 to 32% in e33."], "phases": {"polar orthorhombic (Pca2₁)": {"mean_static_permittivity": {"r²SCAN+rVV10": 23.4, "r²SCAN": 24.3, "PBEsol": 24.8, "LDA": 23.1, "HSE06": 23.5}, "static_permittivity_11_22_33": {"r²SCAN+rVV10": [20.7, 25.6, 24.0], "r²SCAN": [21.2, 26.8, 25.0], "PBEsol": [22.0, 27.6, 24.8], "LDA": [20.7, 25.7, 23.0], "HSE06": [20.4, 25.8, 24.4]}, "mean_optical_permittivity": {"r²SCAN+rVV10": 4.92, "r²SCAN": 4.89, "PBEsol": 5.36, "LDA": 5.37, "HSE06": 4.56}, "e33_C_per_m2": {"r²SCAN+rVV10": -1.54, "r²SCAN": -1.43, "PBEsol": -1.43, "LDA": -1.59, "HSE06": -1.42}, "e31_C_per_m2": {"r²SCAN+rVV10": -1.83, "r²SCAN": -2.21, "PBEsol": -1.74, "LDA": -1.38, "HSE06": -2.3}, "e32_C_per_m2": {"r²SCAN+rVV10": -1.63, "r²SCAN": -1.68, "PBEsol": -1.54, "LDA": -1.46, "HSE06": -1.63}, "e15_C_per_m2": {"r²SCAN+rVV10": -0.28, "r²SCAN": -0.36, "PBEsol": -0.27, "LDA": -0.19, "HSE06": -0.38}, "e24_C_per_m2": {"r²SCAN+rVV10": 0.7, "r²SCAN": 0.69, "PBEsol": 0.73, "LDA": 0.75, "HSE06": 0.59}, "d33_pm_per_V": {"r²SCAN+rVV10": -2.4, "r²SCAN": -1.8, "PBEsol": -2.2, "LDA": -3.0, "HSE06": -1.7}, "d31_pm_per_V": {"r²SCAN+rVV10": -3.4, "r²SCAN": -5.3, "PBEsol": -3.4, "LDA": -1.7, "HSE06": -6.0}, "d32_pm_per_V": {"r²SCAN+rVV10": -2.1, "r²SCAN": -2.0, "PBEsol": -2.1, "LDA": -2.0, "HSE06": -1.7}, "d15_pm_per_V": {"r²SCAN+rVV10": -3.1, "r²SCAN": -4.3, "PBEsol": -3.2, "LDA": -2.0, "HSE06": -4.7}, "d24_pm_per_V": {"r²SCAN+rVV10": 7.7, "r²SCAN": 7.8, "PBEsol": 8.8, "LDA": 8.4, "HSE06": 6.6}, "d33f_pm_per_V": {"r²SCAN+rVV10": -4.11, "r²SCAN": -3.82, "PBEsol": -3.97, "LDA": -4.26, "HSE06": -3.7}, "C11_C22_C33_GPa": {"r²SCAN+rVV10": [370, 390, 375], "r²SCAN": [338, 387, 378], "PBEsol": [357, 375, 361], "LDA": [400, 395, 373], "HSE06": [328, 395, 386]}, "C23_C13_C12_GPa": {"r²SCAN+rVV10": [126, 108, 144], "r²SCAN": [124, 97, 129], "PBEsol": [125, 109, 141], "LDA": [134, 127, 163], "HSE06": [126, 92, 125]}, "C44_C55_C66_GPa": {"r²SCAN+rVV10": [90, 90, 130], "r²SCAN": [88, 82, 124], "PBEsol": [84, 84, 123], "LDA": [89, 94, 134], "HSE06": [91, 80, 123]}, "Hill_bulk_and_shear_moduli_GPa": {"r²SCAN+rVV10": [210, 111], "r²SCAN": [199, 107], "PBEsol": [204, 104], "LDA": [223, 111], "HSE06": [198, 107]}, "gap_eV": {"r²SCAN+rVV10": 4.0, "r²SCAN": 4.03, "PBEsol": 3.53, "LDA": 3.5, "HSE06": 5.25}, "lattice_constants_A": {"r²SCAN+rVV10": [5.25, 5.042, 5.069], "r²SCAN": [5.268, 5.053, 5.084], "PBEsol": [5.244, 5.037, 5.063], "LDA": [5.197, 4.998, 5.019], "HSE06": [5.262, 5.051, 5.082]}, "what_explains_them_in_r²SCAN+rVV10": {"volume_per_cation_site_A3": 33.54, "density_g_per_cm3": 8.794, "by_element": {"Lu": {"coordination": 6.7, "bond_A": 2.224, "bader_charge_e": 2.22, "mean_born_charge_e": 3.91, "shift_against_O_pm_per_MV_per_cm": 0.77, "shift_against_O_pm_per_percent_of_strain": -1.39}, "Hf": {"coordination": 6.7, "bond_A": 2.133, "bader_charge_e": 2.73, "mean_born_charge_e": 5.26, "shift_against_O_pm_per_MV_per_cm": 0.77, "shift_against_O_pm_per_percent_of_strain": -1.09}, "Zr": {"coordination": 6.7, "bond_A": 2.144, "bader_charge_e": 2.69, "mean_born_charge_e": 5.35, "shift_against_O_pm_per_MV_per_cm": 0.8, "shift_against_O_pm_per_percent_of_strain": -1.12}, "Ta": {"coordination": 6.5, "bond_A": 2.041, "bader_charge_e": 3.04, "mean_born_charge_e": 6.26, "shift_against_O_pm_per_MV_per_cm": 0.71, "shift_against_O_pm_per_percent_of_strain": -1.03}, "O": {"coordination": 3.3, "bond_A": 2.129, "bader_charge_e": -1.34, "mean_born_charge_e": -2.63}}, "largest_shear_stress_that_the_held_shape_leaves_GPa": 0.3, "anions'_mean_polar_shift_A": 0.288, "effective_polar_frequency_per_cm": 303, "ions'_part_of_the_permittivity_33": {"linear": 19.1, "between fields of ±1 MV/cm": 19.1}, "with_the_ions_clamped": {"e33_C_per_m2": 0.64, "C33_GPa": 437}, "ions'_part_of_e33_C_per_m2": {"linear": -2.17, "between strains of ±0.5%": -2.18}}}, "tetragonal (P4₂/nmc)": {"mean_static_permittivity": {"r²SCAN+rVV10": 38.9, "r²SCAN": 46.5, "PBEsol": 40.8, "LDA": 35.7, "HSE06": 42.4}, "static_permittivity's_principal_values": {"r²SCAN+rVV10": [21.7, 44.1, 51.0], "r²SCAN": [21.3, 48.3, 69.7], "PBEsol": [23.5, 46.5, 52.3], "LDA": [24.0, 40.3, 42.8], "HSE06": [21.8, 43.9, 61.5]}, "mean_optical_permittivity": {"r²SCAN+rVV10": 4.9, "r²SCAN": 4.87, "PBEsol": 5.34, "LDA": 5.37, "HSE06": 4.56}, "Hill_bulk_and_shear_moduli_GPa": {"r²SCAN+rVV10": [195, 67]}, "gap_eV": {"r²SCAN+rVV10": 4.13, "r²SCAN": 4.18, "PBEsol": 3.64, "LDA": 3.55, "HSE06": 5.44}, "lattice_constants_A": {"r²SCAN+rVV10": [5.091, 5.18, 5.079], "r²SCAN": [5.102, 5.209, 5.091], "PBEsol": [5.086, 5.168, 5.074], "LDA": [5.046, 5.104, 5.033], "HSE06": [5.098, 5.193, 5.085]}, "share_of_Hf_and_Zr_with_eight_bonds_of_those_that_vacancies_allow": {"r²SCAN+rVV10": 0.92, "r²SCAN": 0.88, "PBEsol": 0.88, "LDA": 1.0, "HSE06": 0.83}, "what_explains_them_in_r²SCAN+rVV10": {"volume_per_cation_site_A3": 33.49, "density_g_per_cm3": 8.808, "by_element": {"Lu": {"coordination": 7.6, "bond_A": 2.276, "bader_charge_e": 2.24, "mean_born_charge_e": 3.98, "shift_against_O_pm_per_MV_per_cm": 1.56}, "Hf": {"coordination": 6.8, "bond_A": 2.145, "bader_charge_e": 2.74, "mean_born_charge_e": 5.33, "shift_against_O_pm_per_MV_per_cm": 1.74}, "Zr": {"coordination": 6.6, "bond_A": 2.149, "bader_charge_e": 2.7, "mean_born_charge_e": 5.41, "shift_against_O_pm_per_MV_per_cm": 1.51}, "Ta": {"coordination": 4.9, "bond_A": 1.954, "bader_charge_e": 3.0, "mean_born_charge_e": 6.05, "shift_against_O_pm_per_MV_per_cm": 1.79}, "O": {"coordination": 3.2, "bond_A": 2.13, "bader_charge_e": -1.35, "mean_born_charge_e": -2.64}}, "anions'_mean_tetragonal_shift_along_a_b_c_A": [0.09, 0.25, 0.06], "effective_polar_frequency_per_cm": 223, "ions'_part_of_the_permittivity_33": {"linear": 40.6, "between fields of ±1 MV/cm": 40.9}}}, "monoclinic (P2₁/c)": {"mean_static_permittivity": {"r²SCAN+rVV10": 19.1, "r²SCAN": 19.4, "PBEsol": 19.9, "LDA": 18.9, "HSE06": 18.7}, "static_permittivity's_principal_values": {"r²SCAN+rVV10": [15.4, 20.0, 21.8], "r²SCAN": [15.8, 20.2, 22.2], "PBEsol": [16.2, 20.8, 22.9], "LDA": [15.3, 19.7, 21.8], "HSE06": [15.5, 19.3, 21.2]}, "mean_optical_permittivity": {"r²SCAN+rVV10": 4.78, "r²SCAN": 4.73, "PBEsol": 5.17, "LDA": 5.2, "HSE06": 4.4}, "Hill_bulk_and_shear_moduli_GPa": {"r²SCAN+rVV10": [169, 96]}, "gap_eV": {"r²SCAN+rVV10": 3.84, "r²SCAN": 3.85, "PBEsol": 3.34, "LDA": 3.32, "HSE06": 5.02}, "lattice_constants_A": {"r²SCAN+rVV10": [5.265, 5.106, 5.214], "r²SCAN": [5.31, 5.133, 5.207], "PBEsol": [5.28, 5.112, 5.199], "LDA": [5.22, 5.064, 5.166], "HSE06": [5.317, 5.141, 5.191]}, "what_explains_them_in_r²SCAN+rVV10": {"angles_deg": [90.0, 90.0, 99.1], "volume_per_cation_site_A3": 34.6, "density_g_per_cm3": 8.526, "by_element": {"Lu": {"coordination": 6.7, "bond_A": 2.214, "bader_charge_e": 2.21, "mean_born_charge_e": 3.85, "shift_against_O_pm_per_MV_per_cm": 0.48}, "Hf": {"coordination": 6.7, "bond_A": 2.129, "bader_charge_e": 2.72, "mean_born_charge_e": 5.21, "shift_against_O_pm_per_MV_per_cm": 0.55}, "Zr": {"coordination": 6.7, "bond_A": 2.138, "bader_charge_e": 2.68, "mean_born_charge_e": 5.27, "shift_against_O_pm_per_MV_per_cm": 0.56}, "Ta": {"coordination": 6.5, "bond_A": 2.043, "bader_charge_e": 3.03, "mean_born_charge_e": 6.25, "shift_against_O_pm_per_MV_per_cm": 0.53}, "O": {"coordination": 3.4, "bond_A": 2.128, "bader_charge_e": -1.34, "mean_born_charge_e": -2.6}}, "largest_shear_stress_that_the_held_shape_leaves_GPa": 0.7, "effective_polar_frequency_per_cm": 340, "ions'_part_of_the_permittivity_33": {"linear": 15.1, "between fields of ±1 MV/cm": 15.1}}}}, "changes": {"from": "Hf0.5Zr0.5O2, stress-free", "the polar phase's mean static permittivity": {"r²SCAN+rVV10": 0.5, "r²SCAN": 0.7, "PBEsol": 0.6, "LDA": 0.4, "HSE06": 0.8, "methods_agree_on_the_sign": "yes"}, "the polar phase's e33, in C/m²": {"r²SCAN+rVV10": -0.02, "r²SCAN": -0.06, "PBEsol": 0.01, "LDA": 0.02, "HSE06": -0.07, "methods_agree_on_the_sign": "no"}, "the polar phase's d33 with its plane clamped, in pm/V": {"r²SCAN+rVV10": -0.23, "r²SCAN": -0.34, "PBEsol": -0.15, "LDA": -0.1, "HSE06": -0.38, "methods_agree_on_the_sign": "yes"}, "the tetragonal phase's mean static permittivity": {"r²SCAN+rVV10": -21.3, "r²SCAN": -30.8, "PBEsol": -22.6, "LDA": -10.5, "HSE06": -20.5, "methods_agree_on_the_sign": "yes"}, "the monoclinic phase's mean static permittivity": {"r²SCAN+rVV10": 0.6, "r²SCAN": 0.6, "PBEsol": 0.5, "LDA": 0.4, "HSE06": 0.6, "methods_agree_on_the_sign": "yes"}}, "r²SCAN+rVV10_structure_of_the_polar_phase": {"cell_A": [[10.501, 0.0, 0.0], [0.0, 10.083, 0.0], [0.0, 0.0, 10.137]], "fractional_positions": {"Lu": "0.9863 0.9921 0.9981; 0.5131 0.7576 0.7468; 0.4833 0.4950 0.4995; 0.2357 0.2545 0.0010", "Hf": "0.9817 0.9921 0.4990; 0.0131 0.7599 0.2485; 0.9843 0.4934 0.4994; 0.0171 0.2582 0.7477; 0.7306 0.7609 0.5012; 0.7348 0.2593 0.4989; 0.5162 0.7586 0.2510; 0.4841 0.4915 0.9997; 0.5150 0.2597 0.7499; 0.2647 0.9899 0.2480; 0.2348 0.7578 0.0009; 0.2336 0.7618 0.5019", "Zr": "0.0129 0.7585 0.7472; 0.9874 0.4922 0.9994; 0.0185 0.2569 0.2499; 0.7645 0.9912 0.7525; 0.7656 0.9900 0.2503; 0.7350 0.7607 0.0018; 0.7668 0.4924 0.2471; 0.7348 0.2566 0.0007; 0.4827 0.9874 0.0007; 0.4848 0.9922 0.5037; 0.2641 0.9898 0.7514; 0.2341 0.2589 0.5021", "Ta": "0.7676 0.4905 0.7500; 0.5177 0.2587 0.2499; 0.2681 0.4892 0.7531; 0.2667 0.4918 0.2501", "O": "0.8657 0.8480 0.8705; 0.8812 0.8572 0.6232; 0.8673 0.8552 0.3757; 0.8776 0.8495 0.1288; 0.9321 0.5830 0.8104; 0.8142 0.5893 0.5776; 0.9341 0.5912 0.3211; 0.8166 0.5876 0.0666; 0.8611 0.3603 0.8701; 0.8844 0.3586 0.6248; 0.8651 0.3587 0.3761; 0.8854 0.3568 0.1230; 0.9274 0.0952 0.8117; 0.8143 0.0915 0.5637; 0.9317 0.0900 0.3207; 0.8069 0.0890 0.0712; 0.6221 0.8939 0.8781; 0.6335 0.9040 0.6220; 0.6161 0.8963 0.3741; 0.6288 0.8930 0.1274; 0.6888 0.6444 0.8171; 0.5675 0.6722 0.5569; 0.6831 0.6593 0.3178; 0.5657 0.6581 0.0680; 0.6174 0.3982 0.8728; 0.6433 0.3965 0.6295; 0.6114 0.3855 0.3683; 0.6331 0.3916 0.1249; 0.6778 0.1606 0.8229; 0.5640 0.1678 0.5685; 0.6797 0.1636 0.3151; 0.5592 0.1646 0.0794; 0.3634 0.8574 0.8788; 0.3755 0.8590 0.6211; 0.3667 0.8586 0.3732; 0.3835 0.8457 0.1255; 0.4234 0.5831 0.8235; 0.3086 0.5938 0.5859; 0.4250 0.5896 0.3077; 0.3113 0.5829 0.0738; 0.3670 0.3594 0.8709; 0.3771 0.3553 0.6294; 0.3610 0.3558 0.3657; 0.3921 0.3583 0.1318; 0.4319 0.0929 0.8211; 0.3167 0.0914 0.5674; 0.4367 0.1021 0.3171; 0.3178 0.0772 0.0739; 0.1204 0.8829 0.8710; 0.1296 0.8967 0.6222; 0.1150 0.8895 0.3748; 0.1380 0.8872 0.1288; 0.1829 0.6464 0.8183; 0.0639 0.6640 0.5625; 0.1864 0.6508 0.3155; 0.0625 0.6634 0.0650; 0.1187 0.3978 0.8702; 0.1353 0.4014 0.6276; 0.1215 0.4003 0.3759; 0.1374 0.4077 0.1325; 0.1771 0.1563 0.8118; 0.0628 0.1661 0.5649; 0.1841 0.1566 0.3222; 0.0631 0.1680 0.0782"}}, "run_times": ["one phase's search with PET-MAD, and its r²SCAN+rVV10 relaxations in our DFT code, 6 runs (96 atoms): 142 to 341 s each on 8 vCPUs (AMD EPYC).", "r²SCAN+rVV10 relaxations and responses to fields and strains, for 3 phases, in our DFT code (96 atoms): 5,134 s on 16 vCPUs (AMD EPYC).", "the phases relaxed again in r²SCAN, in our DFT code, with steps from PET-MAD (96 atoms): 293 s on 8 vCPUs (AMD EPYC).", "r²SCAN relaxations and responses to fields and strains, for 3 phases, in our DFT code (96 atoms): 1,978 s on 16 vCPUs (AMD EPYC).", "the phases relaxed again in PBEsol, in our DFT code, with steps from PET-MAD (96 atoms): 162 s on 8 vCPUs (AMD EPYC).", "PBEsol relaxations and responses to fields and strains, for 3 phases, in our DFT code (96 atoms): 1,754 s on 16 vCPUs (AMD EPYC).", "the phases relaxed again in LDA, in our DFT code, with steps from PET-MAD (96 atoms): 195 s on 8 vCPUs (AMD EPYC).", "LDA relaxations and responses to fields and strains, for 3 phases, in our DFT code (96 atoms): 2,383 s on 16 vCPUs (Intel Xeon).", "HSE06 relaxations and responses to fields and strains, for 3 phases, in our DFT code (96 atoms): 531 s on one H200."]}